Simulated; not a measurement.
{"what": "The least recoil energy that knocks SiF₃ off a surface, as in sputtering and in the ion step of plasma atomic layer etching", "surface": "Si(110), with one H on each top Si atom, then modified (added HF: 3 in the cell, or 2.4 per nm²)", "kick": "It's given to the group SiF₃, led by its Si, along the outward normal. All its atoms get the same velocity, whereas a real collision usually hits one. Of a recoil of the Si alone, only 33% would be the motion of the group as a whole, so its threshold could be quite different.", "series": "Other records change the material, its ending, the modifier, its coverage, the kicked atoms or the angle.", "method": "Born–Oppenheimer molecular dynamics in plane-wave PAW DFT, with r²SCAN in VASP, a cutoff of 400 eV and no dipole correction. It has a shifted 2×2 mesh, Gaussian smearing of 0.08 eV, whose free energy it follows, and the PAW files F, H and Si.", "search": "The kicked atoms are given one common velocity, and the rest start still, at 0 K. Velocity Verlet moves them on VASP's forces, with no thermostat and a time step that keeps each move under about 0.1 Å. As bonds stretch, the electrons are solved again from spin-polarised starts, and a lower state is taken. A trial near the threshold then goes back to about where that state became the lower. The energy that it still gains is added to the outward motion of the kicked atoms and their ligands. A trial ends once the leading atom has turned back, or has come clear, with whatever it carries, by 2.5 Å more than the covalent radii's sum and at least 4 Å, or by 0.8 Å less once it's over the whole slab and pulled by under 0.2 eV/Å. One that does neither in 1.6 ps or 700 steps, or that nears the slab's next image, counts as not leaving. One that is clear counts as leaving if it has energy to spare. That is its kinetic energy along the normal, less the binding that remains and the numerical drift of the total energy, of which a hot molecule, or one with atoms that weren't kicked, is charged only its rise's share. The binding comes from the slab and the fragment calculated apart, each neutral and as it stands. Kicks are tried until one that takes it off and one that doesn't lie within 6%. That assumes that a stronger kick never does less, which can fail where the atom runs into others or can take them with it. Where that seemed likely, a weaker kick was tried too.", "limits": "This is one site and one direction, and counts only the first flight. What leaves is taken to be neutral, and the electrons stay in their lowest state that was found. Their total spin is free to change, which a real flight may be too quick for, and would then cost more. There are no vibrations, which would spread the threshold, and no spin–orbit coupling, which would lower it for a heavy open-shell atom. It isn't the ion energy at which sputtering begins, since an ion passes on only part of its energy, and that has to be turned outwards.", "check_against_measurements": "Three thresholds in r²SCAN were checked against electron-beam damage. A threshold's largest part is the energy to free an atom, which was checked by 24 elements' cohesive energies, without zero-point or spin–orbit terms. In r²SCAN those are a mean of 0.36 eV (6%) off, and the differences between elements 0.51 eV (25%), of which 94% have the right sign. The three thresholds meet the marks that were set beforehand, but those differences miss theirs, of 20%, so a comparison between elemental solids is rough. Si's own cohesive energy is 4.67 eV, 0.2% over its sublimation enthalpy at 298 K (CODATA, 1989). Its bonds to other elements weren't checked.", "slab": "F₃H₂₇Si₆₀, over 125 Å². The slab was cut from the bulk crystal, with 5 atomic layers and an H-capped back. The lowest layer and its H are held. The modified layer is the lowest, in r²SCAN+rVV10 in our DFT code, of those that learned potentials proposed after 6,992 trial structures. A plasma leaves a layer that is less ordered, and often thicker. Its lattice is r²SCAN+rVV10's, from our DFT code. Its free atoms were relaxed in r²SCAN in VASP, to a largest force of 0.03 eV/Å.", "threshold_in_r²SCAN": {"eV": 5.17, "between_eV": [5.15, 5.433], "found": "where the spare energy vanishes, by interpolation", "the_Si_leaves_just_above_it_as": "SiF₃", "ratio_to_the_frozen_removal_energy": 1.67}, "the_kicked_atoms": {"about": "In r²SCAN, before the kick. Bonds are judged by distance, up to 1.25 times the covalent radii's sum, but none is counted between a compound's cations, and only one for an H on a non-metal. Bader's charges scatter by about 0.1 e between like atoms, and divide a bond between the host's own atoms unreliably.", "kicked_mass_Da": 85.1, "depth_of_the_Si_under_the_highest_atom_Å": 0.95, "bonds_to_the_rest_Å": {"Si–Si": [2.33]}, "bonds_within_the_group_Å": {"Si–F": [1.59, 1.59, 1.59]}, "Bader_charges_e": {"the_kicked_Si": 2.12, "the_whole_group": -0.4, "mean_of_the_atoms_that_hold_it": {"Si": 0.78}}, "the_slab's_gap_on_these_k_points_eV": 2.17}, "frozen_removal_energy": {"about": "The energy to take the kicked atoms far away with every atom frozen, theirs and the slab's, as single points on the r²SCAN structure. The slab and the free atoms are each neutral, and each the lowest that a few starting spins led to. The other methods start from r²SCAN's electronic states, and only rVV10 has long-range dispersion. Nothing relaxes, so it's more than a desorption energy.", "eV": {"r²SCAN": 3.1, "r²SCAN+rVV10": 3.28, "PBEsol": 3.2, "RPBE": 2.68, "HSE06": 3.08}, "the_methods": "agree that it costs energy", "spread_eV": 0.6, "spread_%_of_r²SCAN's": 19.4, "moments_in_r²SCAN_μB": {"free SiF₃": 1, "the slab that is left": 1.0}}, "trials_in_r²SCAN": [{"kick_eV": 4.637, "outcome": "the Si turned back", "after_fs": 172, "steps_calculated": 115, "highest_rise_of_the_group's_centre_Å": 2.38, "drift_of_the_total_energy_%_of_the_kick": 1.4}, {"kick_eV": 5.15, "outcome": "SiF₃ comes clear, but would fall back", "after_fs": 174, "steps_calculated": 126, "highest_rise_of_the_group's_centre_Å": 2.92, "kinetic_energy_along_the_normal_eV": 0.1, "binding_that_remains_eV": 0.08, "spare_eV": -0.04, "gained_by_changes_of_spin_state_eV": 0.03, "drift_of_the_total_energy_%_of_the_kick": 1.4}, {"kick_eV": 5.433, "outcome": "SiF₃ leaves", "after_fs": 136, "steps_calculated": 109, "highest_rise_of_the_group's_centre_Å": 2.98, "kinetic_energy_along_the_normal_eV": 0.75, "binding_that_remains_eV": 0.1, "spare_eV": 0.57, "gained_by_changes_of_spin_state_eV": 0.03, "drift_of_the_total_energy_%_of_the_kick": 1.3}, {"kick_eV": 5.796, "outcome": "SiF₃ leaves", "after_fs": 112, "steps_calculated": 83, "highest_rise_of_the_group's_centre_Å": 2.84, "kinetic_energy_along_the_normal_eV": 1.36, "binding_that_remains_eV": 0.12, "spare_eV": 1.16, "gained_by_changes_of_spin_state_eV": 0.04, "drift_of_the_total_energy_%_of_the_kick": 1.4}], "the_slowest_flight_that_left": {"about": "In r²SCAN, after the kick of 5.433 eV. The rise, the kinetic energy and the pull are along the normal, for the centre of mass of the kicked atoms with any ligands that hung on them, less any that have broken away. Their moment is that within the PAW spheres, which hold only part of it.", "columns": ["fs", "rise_Å", "kinetic_energy_eV", "the_cell's_potential_energy_eV", "pull_back_eV_per_Å", "moment_μB"], "rows": [[14.8, 0.51, 4.76, 0.62, 2.03, 0.0], [31.3, 1.02, 3.66, 1.49, 2.29, 0.0], [50.8, 1.53, 2.57, 2.38, 1.95, 0.0], [73.3, 2.02, 1.65, 3.25, 1.81, 0.0], [101.8, 2.5, 0.99, 4.12, 0.89, 0.35]], "hardest_pull_eV_per_Å": 2.29, "at_a_rise_of_Å": 1.02, "as_SiF₃_comes_clear": {"angle_from_the_normal_deg": 11, "kinetic_energy_of_its_sideways_motion_eV": 0.03, "kinetic_energy_of_its_rotation_and_vibration_eV": 0.04, "kinetic_energy_of_the_slab_eV": 0.49, "largest_move_of_an_atom_of_the_slab_Å": 1.47}}, "tests_of_the_method": {"The frozen removal energy in r²SCAN on a Γ-centred 3×3 mesh": {"eV": 3.1, "difference_eV": 0.0, "difference_%": 0.1}}, "structure": {"about": "In Å, with atoms counted from 0.", "cell": [[11.531, 0.0, 0.0], [0.0, 10.872, 0.0], [0.0, 0.0, 26.1]], "symbols": ["Si", "Si", "Si", "Si", "Si", "Si", "Si", "Si", "Si", "Si", "Si", "Si", "H", "H", "H", "H", "H", "H", "H", "H", "H", "H", "H", "H", "Si", "Si", "Si", "Si", "Si", "Si", "Si", "Si", "Si", "Si", "Si", "Si", "Si", "Si", "Si", "Si", "Si", "Si", "Si", "Si", "Si", "Si", "Si", "Si", "Si", "Si", "Si", "Si", "Si", "Si", "Si", "Si", "Si", "Si", "Si", "Si", "Si", "Si", "Si", "Si", "Si", "Si", "Si", "H", "H", "H", "H", "H", "H", "H", "H", "H", "Si", "Si", "Si", "Si", "Si", "F", "H", "H", "H", "H", "F", "H", "H", "F"], "positions": [[9.609, 4.077, 3.214], [9.609, 9.513, 3.214], [1.922, 4.077, 3.214], [1.922, 9.513, 3.214], [5.766, 4.077, 3.214], [5.766, 9.513, 3.214], [7.687, 0.0, 3.214], [7.687, 5.436, 3.214], [0.0, 0.0, 3.214], [0.0, 5.436, 3.214], [3.844, 0.0, 3.214], [3.844, 5.436, 3.214], [9.609, 3.203, 2.0], [9.609, 8.639, 2.0], [1.922, 3.203, 2.0], [1.922, 8.639, 2.0], [5.766, 3.203, 2.0], [5.766, 8.639, 2.0], [7.687, 0.874, 2.0], [7.687, 6.31, 2.0], [0.0, 0.874, 2.0], [0.0, 6.31, 2.0], [3.844, 0.874, 2.0], [3.844, 6.31, 2.0], [0.001, 6.788, 5.129], [-0.002, 1.361, 5.128], [3.837, 6.794, 5.125], [3.847, 1.366, 5.121], [7.693, 6.793, 5.126], [7.689, 1.369, 5.108], [9.614, 2.725, 5.144], [9.612, 8.153, 5.134], [1.92, 2.719, 5.137], [1.919, 8.156, 5.124], [5.766, 2.721, 5.118], [5.765, 8.145, 5.129], [1.932, 9.541, 7.024], [1.919, 4.055, 7.08], [5.767, 9.505, 7.049], [5.758, 4.086, 7.028], [9.605, 9.52, 7.055], [9.614, 4.076, 7.087], [0.009, 5.432, 7.054], [-0.006, 0.007, 7.048], [3.831, 5.431, 7.041], [3.86, 0.005, 7.033], [7.69, 5.429, 7.043], [7.68, -0.004, 7.002], [3.861, 1.327, 8.972], [3.836, 6.8, 8.949], [7.657, 1.395, 8.872], [7.696, 6.79, 8.953], [-0.014, 1.322, 9.001], [0.027, 6.874, 8.904], [1.953, 8.199, 8.933], [1.918, 2.671, 9.0], [5.78, 8.142, 8.971], [5.738, 2.74, 8.945], [9.599, 8.173, 8.986], [9.601, 2.691, 9.014], [5.708, 4.111, 10.848], [5.687, 9.28, 11.024], [2.141, 3.822, 11.034], [1.965, 9.524, 10.865], [3.92, 10.831, 10.892], [3.801, 5.443, 10.862], [7.609, 5.45, 10.872], [10.25, 8.218, 11.957], [0.106, 6.061, 10.146], [2.649, 2.828, 12.018], [3.925, 11.69, 12.109], [7.621, 6.315, 12.09], [5.691, 3.229, 12.047], [3.805, 6.273, 12.098], [1.961, 8.617, 12.051], [5.156, 8.236, 11.954], [9.405, 3.975, 10.991], [9.739, 9.297, 11.055], [7.7, 9.943, 12.077], [0.01, 10.82, 10.905], [-2.334, 3.095, 13.143], [-3.835, 3.007, 13.656], [11.625, 11.711, 12.092], [7.632, 0.497, 10.062], [7.648, 11.397, 12.355], [0.875, 4.352, 11.582], [-1.686, 1.682, 13.474], [10.616, 4.794, 11.194], [7.696, 9.245, 13.394], [-1.613, 4.142, 14.097]], "held_atoms": [0, 1, 2, 3, 4, 5, 6, 7, 8, 9, 10, 11, 12, 13, 14, 15, 16, 17, 18, 19, 20, 21, 22, 23], "kicked_atoms": [80, 81, 86, 89], "direction_of_the_kick": [0, 0, 1], "moves_of_over_0.2_Å_by_the_end_of_the_trial_at_5.433_eV": {"Si 41": [-0.02, -0.09, 0.35], "Si 51": [0.07, -0.16, 0.25], "Si 59": [-0.04, 0.09, 0.63], "Si 66": [0.05, -0.03, 0.44], "H 68": [-0.21, -0.04, 0.05], "H 69": [-0.25, 0.1, 0.05], "H 71": [-0.26, 0.08, 0.31], "Si 76": [-0.15, -0.15, 0.88], "Si 80": [-0.09, 0.15, 2.98], "F 81": [-0.01, 0.17, 3.15], "H 82": [-0.15, -0.08, 0.12], "H 83": [-0.17, -0.1, 0.05], "H 85": [-0.05, 0.21, -0.25], "F 86": [0.03, 0.28, 3.17], "H 87": [-0.08, -0.6, 1.34], "F 89": [-0.07, 0.37, 2.61]}}, "run_times": ["r²SCAN relaxation in VASP (90 atoms): 793 s on 32 vCPUs (AMD EPYC).", "single point in VASP (r²SCAN), 7 runs (86 to 90 atoms): 93 to 347 s each on 32 vCPUs (AMD EPYC, Intel Xeon).", "single points of a free atom or molecule in VASP, in several spin states (r²SCAN), 4 runs (4 atoms): 49 to 96 s each on 16 vCPUs (AMD EPYC, Intel Xeon).", "a leg of a r²SCAN trajectory in VASP, 7 runs (90 atoms): 1,712 to 4,863 s each on 32 vCPUs (AMD EPYC, Intel Xeon).", "single points in VASP (r²SCAN, r²SCAN+rVV10, PBEsol, RPBE), 2 runs (86 to 90 atoms): 202 to 351 s each on 32 vCPUs (AMD EPYC, Intel Xeon).", "single points of a free atom or molecule in VASP, in several spin states (r²SCAN, r²SCAN+rVV10, PBEsol, RPBE) (4 atoms): 71 s on 16 vCPUs (AMD EPYC).", "r²SCAN single point in VASP, with Bader's charges by critic2 (90 atoms): 125 s on 32 vCPUs (AMD EPYC).", "single points in VASP (r²SCAN, HSE06), 2 runs (86 to 90 atoms): 1,044 to 1,782 s each on 32 vCPUs (AMD EPYC).", "single points of a free atom or molecule in VASP, in several spin states (r²SCAN, HSE06) (4 atoms): 106 s on 16 vCPUs (AMD EPYC)."]}